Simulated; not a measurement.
{"formula": "Sr3PtAu", "space_group": "Cmmm", "property": "optical response and colour of a metal", "method": {"name": "r²SCAN", "program": "dft", "known_error": "In our tests on 21 metals, its reflectance near 633 nm missed the measured one by 4 percentage points in the median, but by 19 to 28 in copper, TiN and AuAl₂, and in an earlier test by 38 in VN."}, "notes": ["The spectrum is that of independent particles, without local fields or spin–orbit coupling. The free electrons' damping isn't calculated, but taken as 0.1 eV. The transitions between bands are smeared by 0.1 eV, and their lifetimes, which would smooth peaks and dips, are left out.", "A reflectance is a flat surface's at normal incidence, and the colour is that of its mirror reflection in daylight. They and ε are means over polarisations. The film is free-standing and has that mean ε, and the sunlight is AM1.5G. The sphere is far smaller than the wavelength, and a value for a range is a mean over photon energy.", "r²SCAN puts the filled d bands of Au too high, so any transitions from them begin too low, in a true metal by some tenths of an eV.", "The lowest plasmon is taken as the first energy at which ε₁ rises through zero with an ε₂ under 2, or under 5 if that zero is sharp. The strongest peak of energy loss can lie far higher."], "values": {"unscreened_plasma_energy_of_free_electrons_eV": 2.02, "least_unscreened_plasma_energy_over_polarisations_eV": 1.8, "polarisation_of_plasmon_and_onset": "along c", "lowest_plasmon_eV": 7.25, "interband_onset_eV": null, "reflectance_percent": {"450 nm": 27, "550 nm": 56, "633 nm": 56, "650 nm": 55}, "permittivity_at_633_nm": {"ε1": -5.1, "ε2": 10}, "interband_ε2": {"0.5 eV": 50, "0.75 eV": 32, "1 eV": 26, "1.25 eV": 20, "1.5 eV": 16, "2 eV": 9.7, "3 eV": 4.4, "5 eV": 5.1}, "plasmonic_quality_−ε1/ε2_at_633_nm": 0.5, "colour_CIELAB": {"L*": 78, "a*": -6, "b*": 29, "C*": 30}, "sunlight_absorbed_by_an_opaque_piece_percent": 47, "daylight_through_a_10_nm_film_percent": 52, "width_of_hyperbolic_range_eV": 0.0, "absorption_of_a_small_sphere_in_water_um2_per_um3": {"400 to 700 nm": 38, "700 to 1350 nm": 8.3}, "mean_interband_ε2_from_800_to_2500_nm": 27}, "structure": {"cell": {"a": 10.55, "b": 14.982, "c": 4.307}, "sites": [["Sr", "4i", 0, 0.3467, 0], ["Sr", "8q", 0.1832, 0.1231, 0.5], ["Pt", "4e", 0.25, 0.25, 0], ["Au", "2a", 0, 0, 0], ["Au", "2c", 0.5, 0, 0.5]], "relaxed_in": "r²SCAN", "starting_structure": "a calculated one from the Alexandria database"}, "ground_state": {"method": "r²SCAN", "program": "dft", "energy_above_hull_meV_per_atom": 104, "magnetic_order": "none"}, "notes_on_the_results": {"notes": ["The free electrons' plasma energy is 2.02 eV (1.9 along a, 1.8 along b and 2.3 along c). The plasmon is given for light polarised along c, where the crystal conducts best. That polarisation's ε₁ first rises through zero at 2.70 eV, but with an ε₂ of 3.6 that is too damped to count as a plasmon. With such a loss a zero counts only if its width is under a fifth of its energy, and this one's width is 0.68 eV. The lowest zero that is sharp, or has little loss, is the plasmon at 7.25 eV. By axis, the lowest plasmons are: 7.43 eV (a zero at 0.22 eV is too damped) along a, none under 8 eV (a zero at 0.20 eV is too damped) along b and 7.25 eV (a zero at 2.70 eV is too damped) along c.", "Up to 8 eV, the mean ε₂ of the transitions between bands has a local peak of 5.9 at 4.8 eV. For light polarised along c, the ε₂ of the transitions between bands is already over 1 at 0.3 eV, the lowest energy that is looked at, so no onset is given. A clear window, in which it stays under 1 just above the plasmon, is looked for only where the plasmon lies under 5 eV.", "At 633 nm, depending on the polarisation, it reflects 59% along a, 58% along b and 51% along c, a contrast of 7 points by the unrounded values.", "Between 0.5 and 5 eV, a small sphere of it in water absorbs with its most prominent peak at 2.49 eV, where its cross-section for each volume is 60 μm² per μm³ and ε is −1.9 + 3.4i for the polarisation that absorbs most. By 5 eV that cross-section has risen further, to 81. The sphere's plasmon needs ε₁ near −3.5 and a small ε₂.", "From 7.25 eV to 8 eV, the highest that is looked at, ε₁ is negative for one polarisation and positive for another, and that is the widest of several such stretches. But to count as hyperbolic it has to be larger in size than ε₂ in both, and no such range is 0.05 eV wide. Within that stretch it comes nearest at 7.74 eV, where ε is −0.11 + 1.6i along a, −0.32 + 1.9i along b and 0.33 + 1.9i along c.", "The remaining notes are on the crystal's structure and ground state.", "Another structure of this formula, one from Alexandria in space group P2_1/c, lies 87 meV per atom below the crystal."]}, "run_times": {"this_property": ["r²SCAN single point with independent-particle optics (10 atoms, 168 k-points, 84-point k-mesh for the optics, 199 bands, k·p interpolation between the k-points): 3.4 min on 4 vCPUs (Intel Xeon)."]}}